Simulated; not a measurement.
{"formula": "Mo2SeS3", "space_group": "P-6m2", "property": "lattice thermal conductivity", "of": {"temperature_K": 300}, "method": {"name": "the phonons' Boltzmann equation with three-phonon, four-phonon and isotope scattering, and wave-like tunnelling between branches, on forces from r²SCAN+rVV10", "program": "The DFT code, phono3py 4.13 and FourPhonon 1.3, with our own scripts for the force constants", "known_error": "In our test of r²SCAN+rVV10 near 300 K on 14 crystals of layers or chains, and none of molecules, it was typically a factor of 1.4 from the measured value, and mostly too high."}, "notes": ["Se and S are ordered here on sites with like surroundings, over which a real sample may mix them at random. The conductivity is the ordered model's. Scattering by disorder is left out, so the disordered alloy's may be several times lower, above all where it mixes unlike masses.", "The conductivity is a mean over directions, for the perfect lattice as it is at 0 K, whether or not that survives to this temperature.", "The force constants were fitted to the forces in 90 randomly displaced supercells, with Born charges found by perturbation theory with r²SCAN.", "Across weak bonds the value is the least sure: in three layered crystals, other random supercells moved it by 11 to 24%, and the ratio of the best direction to the worst by up to 37%.", "The strongest bonds set the cubic forces' share, which says little of a loosely held atom.", "The carriers' medians are weighted by the heat that each mode carries, and that of the free path needn't be the product of the other two. These medians follow whichever modes still carry the heat, so more scattering can raise them.", "The carriers' speed along a direction is only its part that way, and the figures that name no direction are of the mean.", "Branches are counted from the lowest at each wavevector.", "The phonons' mesh has 675 wavevectors, and a listed mode's share of the heat is that of all its equivalent wavevectors together. The modes nearest Γ also stand for the longer waves that the mesh misses, so their shares, and those of the lowest frequencies, depend on the mesh.", "The grains' walls are taken to scatter every phonon. The values by axis within one grain have the bulk crystal's tunnelling.", "An element's sites are numbered in the order in which the structure lists them.", "Wavevectors q are in the reciprocal axes of the conventional cell."], "caution": "Some of these results are doubtful; see the notes after them.", "structure": {"cell": {"a": 3.204, "c": 25.206}, "sites": [["Mo", "1a", 0, 0, 0], ["Mo", "1b", 0, 0, 0.5], ["Mo", "2h", "1/3", "2/3", 0.2456], ["Se", "2h", "1/3", "2/3", 0.4328], ["S", "2g", 0, 0, 0.1843], ["S", "2g", 0, 0, 0.307], ["S", "2h", "1/3", "2/3", 0.0613]], "relaxed_in": "r²SCAN+rVV10", "starting_structure": "a calculated one from the Alexandria database"}, "values": {"conductivity_W_per_m_K": 56, "conductivity_by_axis_W_per_m_K": {"a": 83, "b": 83, "c": 1.4}, "isotopically_pure_conductivity_W_per_m_K": 65, "conductivity_in_100_nm_grains_W_per_m_K": 23, "conductivity_by_axis_within_one_100_nm_grain_W_per_m_K": {"a": 34, "b": 34, "c": 0.42}, "frequency_below_which_heat_is_carried_in_100_nm_grains_cm-1": {"50%": 114, "90%": 178}, "percent_of_heat_by_the_lowest_three_branches_in_100_nm_grains": 22, "lattice_thermal_diffusivity_mm2_per_s": 29, "isochoric_heat_capacity_MJ_per_m3_K": 1.9, "heat_carriers": {"median_free_path_nm": 150, "median_speed_km_per_s": 3.6, "median_lifetime_ps": 35, "percent_of_heat_capacity_that_carries_half_the_heat": 4.6}, "heat_carriers_along_the_best_direction": {"median_speed_km_per_s": 3.0, "median_lifetime_ps": 34, "percent_of_heat_capacity_that_carries_half_the_heat": 3.0}, "heat_carriers_along_the_worst_direction": {"median_speed_km_per_s": 1.6, "median_lifetime_ps": 130, "percent_of_heat_capacity_that_carries_half_the_heat": 0.04}, "frequency_below_which_heat_is_carried_cm-1": {"50%": 104, "90%": 161}, "percent_of_heat_by_frequency_cm-1": {"0 to 40": 8, "40 to 60": 15, "60 to 80": 12, "80 to 100": 15, "100 to 120": 16, "120 to 140": 16, "140 to 160": 8, "160 to 180": 5, "over 180": 5}, "percent_of_heat_by_branch": {"1": 8, "2": 7, "3": 9, "4": 8, "5": 7, "6": 7, "7 to 36": 54}, "modes_that_carry_the_most_heat": [{"branch": 8, "at": "q = (1/15, 0, 1/3)", "equivalent_wavevectors": 12, "frequency_cm-1": 48, "speed_km_per_s": 4.4, "lifetime_ps": 93, "percent_of_heat": 2.3}, {"branch": 8, "at": "q = (1/15, 0, 0)", "equivalent_wavevectors": 6, "frequency_cm-1": 48, "speed_km_per_s": 5.1, "lifetime_ps": 100, "percent_of_heat": 1.9}, {"branch": 10, "at": "q = (1/15, 0, 1/3)", "equivalent_wavevectors": 12, "frequency_cm-1": 55, "speed_km_per_s": 6.3, "lifetime_ps": 54, "percent_of_heat": 1.6}, {"branch": 3, "at": "q = (1/15, 0, 1/3)", "equivalent_wavevectors": 12, "frequency_cm-1": 31, "speed_km_per_s": 3.3, "lifetime_ps": 120, "percent_of_heat": 1.4}, {"branch": 10, "at": "q = (2/15, 0, 1/3)", "equivalent_wavevectors": 12, "frequency_cm-1": 104, "speed_km_per_s": 5.8, "lifetime_ps": 51, "percent_of_heat": 1.4}, {"branch": 12, "at": "q = (1/15, 0, 1/3)", "equivalent_wavevectors": 12, "frequency_cm-1": 60, "speed_km_per_s": 5.6, "lifetime_ps": 51, "percent_of_heat": 1.4}, {"branch": 11, "at": "q = (1/15, 0, 1/3)", "equivalent_wavevectors": 12, "frequency_cm-1": 58, "speed_km_per_s": 5.7, "lifetime_ps": 50, "percent_of_heat": 1.4}, {"branch": 11, "at": "q = (2/15, 0, 1/3)", "equivalent_wavevectors": 12, "frequency_cm-1": 106, "speed_km_per_s": 5.7, "lifetime_ps": 52, "percent_of_heat": 1.3}], "heat_capacity_weighted_anharmonic_linewidth_percent_of_frequency": 0.22, "cubic_forces_at_classical_thermal_displacements_percent_of_harmonic": 12, "four_phonon_percent_of_heat_carrying_phonons_scattering": 2, "tunnelling_percent_of_conductivity": 0}, "ground_state": {"method": "r²SCAN+rVV10", "program": "dft", "energy_above_hull_meV_per_atom": 9, "magnetic_order": "none"}, "notes_on_the_results": {"notes": ["The conductivity would be 2% higher without four-phonon scattering, and 18% lower in the relaxation-time approximation.", "Our own correction for the longest sound waves, which phono3py's mesh samples poorly, gives 4% of the conductivity.", "By the fitted force constants, the lowest optical mode at Γ is 19 cm⁻¹, moving the atoms mostly perpendicular to c, with 48% of its kinetic energy on Mo (27% on Mo1 and 20% on Mo2), 33% on Se and 19% on S (18% on S3); and the lowest mode of the waves that double the cell, at A, is 10 cm⁻¹, moving the atoms mostly perpendicular to c, with 46% of its kinetic energy on Mo (24% on Mo2 and 21% on Mo3), 40% on Se and 14% on S. Under 40 cm⁻¹ the fit can be off by tens of cm⁻¹, and can hide a weak instability.", "In its harmonic spectrum, by frozen waves, a mode at Γ or on the zone's boundary is too soft, beside the calculation's noise, to be sure of its frequency or that it's real.", "The remaining notes are on the crystal's structure and ground state.", "The crystal's relaxation began in space group P3m1 with 12 atoms in the primitive cell, and ended within 0.03 Å of the higher symmetry of space group P-6m2.", "At its size, the gap in r²SCAN+rVV10 is typically 20 to 40% too narrow, by our tests, and can be under half the real one."]}, "run_times": {"this_property": ["Drawing of randomly displaced supercells: 1 s on 4 vCPUs (AMD EPYC).", "r²SCAN+rVV10 single point, 94 runs: from 6 s (36 atoms, 10 k-points) to 31 s (60 atoms, 10 k-points) on 16 vCPUs (AMD EPYC), summing to 24 min.", "r²SCAN DFPT permittivity and Born charges with their ground state (12 atoms, 200 k-points, further k-points of its own for the field's response): 32 s on 16 vCPUs (AMD EPYC).", "phono3py and FourPhonon, phonon Boltzmann transport with three-phonon scattering and randomly sampled four-phonon processes, after a fit of force constants to given forces (12 atoms, 675 three-phonon q-points): 2.8 min on 16 vCPUs (Intel Xeon).", "Together these used 7.3 vCPU-hours."]}}